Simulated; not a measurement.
{"formula": "FePt3Sb8", "space_group": "P2/m", "property": "relaxed structure and formation energy", "method": {"name": "r²SCAN", "program": "dft", "known_error": "On magnetic metals in our tests, it missed measured formation enthalpies by 0.08 eV per atom and volumes by 2% on average. Its competing phases and elements may have used any of our builds. Put on one zero, their energies agreed within 0.13 meV per atom in nine of ten, but about one magnetic run in fifty ended in another state."}, "notes": ["A learned potential took the relaxation's first steps, and DFT finished it. No distortion of lower symmetry was looked for, except any that an order of spins or orbitals brings, so the crystal may be unstable against one.", "The values with spin–orbit coupling rest on a further run, with no atom moved and the spins started along c. All the others leave it out.", "The hull is built from a list of measured and predicted phases of these elements, in the same method. Most of those were relaxed by a learned potential and then loosely by DFT, which in a few left the potential's cell as it was.", "In our tests the cohesive energies of 22 transition metals missed by 0.4 eV per atom on average, and a compound carries its elements' errors in proportion.", "The states at the Fermi level are averaged over about 0.1 eV.", "A label such as Pt1 counts that element's sites, in the structure's order.", "The formation energy is relative to ferromagnetic bcc Fe, fcc Pt and rhombohedral Sb.", "Our list of phases has no other structure of this formula, so none was compared.", "r²SCAN puts the magnetic metals Cr, Fe and Co too low in energy beside many of their compounds, so one that has been made can seem unstable, most of all where that element is among its competing phases. In our tests, the formation energies of CoSb, Co₂P, Zr₂Co, HfCo₂, FeGe, FeSi and Cr₃Si lay about 0.1 to 0.2 eV per atom above measured ones, but those of Pt's alloys with Cr or Fe (CrPt₃, FePt, FePt₃ and Fe₃Pt) lay about as far below.", "r²SCAN can give a metal moments that are too large, or that the real one lacks, and can choose the wrong order."], "values": {"formation_energy_eV_per_atom": -0.368, "energy_above_hull_meV_per_atom": 32, "cohesive_energy_eV_per_atom": 3.87, "band_gap_eV": 0.0, "states_at_fermi_level_per_eV_per_atom": 0.21, "unenhanced_sommerfeld_coefficient_mJ_per_K2_per_mol_of_atoms": 0.49, "density_g_per_cm3": 9.64, "volume_Å3_per_atom": 23.17, "magnetic_order": "antiferromagnetic", "kind_of_order_is_decided_in_this_method": true, "net_moment_μB_per_formula_unit": 0.0, "formation_energy_with_spin_orbit_eV_per_atom": -0.359, "band_gap_with_spin_orbit_eV": 0.0, "states_at_fermi_level_with_spin_orbit_per_eV_per_atom": 0.2, "dimensions_of_bonding": 3, "is_polar": false, "nearest_neighbours_Å": {"Fe–Sb": 2.53, "Pt–Sb": 2.65}, "neighbours": {"Fe": "6 Sb (2 at 2.53 and 4 at 2.63 Å) [octahedron, angles 82 to 98°]", "Pt1 and Pt2": "6 Sb at 2.65 to 2.71 Å [octahedron, angles 84 to 96°]", "Sb1 and Sb4": "3 Pt at 2.65 to 2.68 Å and 1 Sb at 2.84 to 2.86 Å", "Sb2": "1 Fe at 2.53 Å, 2 Pt at 2.71 Å and 1 Sb at 2.86 Å", "Sb3": "2 Fe at 2.63 Å, 1 Pt at 2.69 Å and 1 Sb at 2.88 Å"}, "shortest_distances_of_other_pairs_Å": {"Fe–Fe": 3.97, "Pt–Pt": 3.97}, "lowest_mixture_of_other_formulas": [{"formula": "PtSb2", "space_group": "Pa-3", "share_of_atoms": 0.625, "formation_energy_eV_per_atom": -0.53, "structure_is_from": "the Materials Project"}, {"formula": "FePtSb6", "space_group": "C2/m", "share_of_atoms": 0.333, "formation_energy_eV_per_atom": -0.206, "structure_is_from": "Alexandria"}, {"formula": "Fe", "share_of_atoms": 0.042}], "energy_above_that_mixture_meV_per_atom": 32}, "structure": {"cell": {"a": 5.371, "b": 3.974, "c": 13.03, "beta": 89.63}, "sites": [["Fe", "1a", 0, 0, 0], ["Pt", "1c", 0, 0, 0.5], ["Pt", "2n", 0.5027, 0.5, 0.2487], ["Sb", "2m", 0.2064, 0, 0.3134], ["Sb", "2m", 0.2043, 0, 0.8246], ["Sb", "2n", 0.2806, 0.5, 0.0643], ["Sb", "2n", 0.2902, 0.5, 0.5671]], "relaxed_in": "r²SCAN", "before_relaxation": {"source": "a calculated one, made by putting other elements into a structure from the Materials Project or the Crystallography Open Database and relaxing it with the learned potential PET-OMat", "space_group": "P2/m", "cell": {"a": 5.452, "b": 3.945, "c": 13.1, "beta": 90.02}, "sites": [["Fe", "1a", 0, 0, 0], ["Pt", "1c", 0, 0, 0.5], ["Pt", "2n", 0.4991, 0.5, 0.2473], ["Sb", "2m", 0.2014, 0, 0.3118], ["Sb", "2m", 0.2087, 0, 0.8281], ["Sb", "2n", 0.2748, 0.5, 0.0613], ["Sb", "2n", 0.2925, 0.5, 0.5679]]}}, "run_times": {"relaxation_and_ground_state": ["The learned potential PET-OMat, first guess at the structure, which DFT may not use (12 atoms): 9 s on 4 vCPUs (AMD EPYC).", "r²SCAN single point, 2 runs (12 atoms): 19 s (168 k-points, light settings) and 24 s (40 k-points, spin-polarised) on 4 vCPUs (AMD EPYC).", "r²SCAN single point, 24 runs (spin-polarised): from 14 s (12 atoms, 168 k-points, light settings) to 73 s (48 atoms, 40 k-points, light settings) on 16 vCPUs (AMD EPYC), summing to 12 min.", "r²SCAN relaxation, 5 runs (spin-polarised): from 35 s (12 atoms, 120 k-points, 7 steps) to 75 s (24 atoms, 72 k-points, 9 steps) on 16 vCPUs (AMD EPYC), summing to 4.6 min.", "r²SCAN single point with band energies (24 atoms, 162 k-points, bands at 134 k-points, spin-polarised): 1.9 min on 16 vCPUs (AMD EPYC).", "r²SCAN single point with density of states (24 atoms, 36 k-points, 288-point k-mesh for the density of states, spin-polarised): 65 s on 16 vCPUs (AMD EPYC).", "r²SCAN+SOC single point with density of states (24 atoms, 36 k-points, 288-point k-mesh for the density of states): 3.7 min on 16 vCPUs (AMD EPYC).", "Together these used 6.2 vCPU-hours."]}}